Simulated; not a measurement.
{"formula": "Rb2BeGeO4", "space_group": "Fddd", "property": "spin–orbit splittings at the band edges", "method": {"name": "r²SCAN with spin–orbit coupling", "program": "dft", "known_error": "In our tests on 11 semiconductors with no atom heavier than tellurium, r²SCAN's split-off energies were typically 5% under the measured ones (in Carrier and Wei, arXiv:cond-mat/0403409), while its gaps are usually too narrow, and its spin splittings have had only one test against measurement (Sakano et al., arXiv:1205.3005)."}, "notes": ["The bands, and so the gap, were made self-consistent with spin–orbit coupling, with no atom moved.", "The crystal has an inversion, which with time reversal keeps every level twofold, so no band's spins are split.", "The remaining notes are on the crystal's structure and ground state.", "The gap in r²SCAN is typically 20 to 30% too narrow, by our tests."], "values": {"r²SCAN_gap_without_the_coupling_eV": 4.37, "r²SCAN_gap_with_the_coupling_eV": 4.37, "valence_top_at": "Γ", "conduction_bottom_at": "Γ", "valence_spin_splitting_meV": 0, "valence_spin_splitting_coefficient_α_eV_Å": 0, "conduction_spin_splitting_meV": 0, "conduction_spin_splitting_coefficient_α_eV_Å": 0}, "structure": {"origin_choice": 2, "cell": {"a": 4.634, "b": 11.635, "c": 20.122}, "sites": [["Rb", "16g", 0.125, 0.125, 0.2977], ["Be", "8a", 0.125, 0.125, 0.125], ["Ge", "8b", 0.125, 0.125, 0.625], ["O", "32h", 0.1094, 0.2961, 0.4182]], "relaxed_in": "r²SCAN", "starting_structure": "a calculated one from the Alexandria database"}, "ground_state": {"method": "r²SCAN", "program": "dft", "energy_above_hull_meV_per_atom": 74, "magnetic_order": "none"}, "notes_on_the_results": {"notes": ["Without the coupling, neither edge is a threefold level that lies clear of the other bands, so no split-off energy is given."]}, "run_times": {"this_property": ["r²SCAN+SOC single point with band energies (16 atoms, 48 k-points, with a search for the band edges over many further k-points): 21 s on 16 vCPUs (Intel Xeon)."]}}